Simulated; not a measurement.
{"film": "amorphous In–Ga–Zn oxide (In:Ga:Zn = 3:1:1)", "defect": "a proton", "series": "Protons in whole cells of amorphous In–Ga–Zn oxides, from film to film", "method": "Plane-wave PAW DFT in our DFT code, at the one k-point (¼, ¼, ¼) and at the film's own fixed lattice. r²SCAN found the structures, with the middle of a smooth cutoff at 330 eV in the searches and then at 540 eV. HSE06, DD-PBE0 and HISS are single points at those structures, at 510 eV. DD-PBE0 has 1/ε∞ = 0.26 of exact exchange, by the film's calculated ε∞, and HISS is a double range-separated hybrid. An even number of electrons was relaxed without spin, and then tested for a lower magnetic state in r²SCAN, but not in the hybrids. \"HSE06, relaxed\" has each structure converged again in HSE06. The search alone was at the k-point (½, ½, ½). A site is named by the metals about its O in the perfect film. The proton was relaxed from three starts on every O, and from more on the lower ones, with no anneal of the film. The hydride was relaxed in holes throughout the cell, and again about the lowest. A minimum or a hop wasn't kept if its atoms that move over 0.5 Å are 20 or more, and form a chain across the cell, and so join their own images. A glass can relax for good when it's disturbed. So at low or limiting minima the defect was undone and the film relaxed, and any gain of over 0.05 eV was added back there, and at each minimum that is nearer to that film than to the first. That test can miss a gain, so a low site may still owe some of its depth to one. It can also find a gain that a form hadn't taken, which puts that form too high. At −1, H was also searched throughout the cell as a hydroxyl beside two electrons that metals trap, mostly by drawing two metals together as the O between them made way. That search was at (¼, ¼, ¼), and passed over any form whose undoing left the glass itself lower. Each such form has its own correction for images. It had no hops, so how fast it arises is unknown. The table's energies are r²SCAN single points at 540 eV on the search's structures. An O's lowest minimum may also be one that the search for hops came upon, and the low sites were searched hardest. The cell's lowest were relaxed again at 540 eV. A linear fit of ours, of the hybrids' energies to interatomic distances, then picked any further minima of charge +1 that a hybrid might put under the lowest, and up to three of those were converged too. One was passed over if it lay in another relaxed film, or if its own or a neighbour's undoing showed a gain in r²SCAN, or by that fit one of over half its depth in a hybrid. No value is the fit's. A formation energy has the Fermi level at the same method's conduction edge, with the atoms at rest, counts O from ½O₂ and H from ½H₂, and has Kumagai and Oba's correction for a charge's images, as the mean over the cell's converged structures at that charge. The level is the Fermi level at which the lowest forms that were found at the two charges tie, wherever they lie in the cell. It's counted from that edge, so one in the gap is negative. Lengths, charges and harmonic wavenumbers are r²SCAN's. In, Ga and Zn count as bonded to O within 2.65, 2.35 and 2.5 Å, and to H within 2.45, 2.2 and 2.25. A bond to O is broken or made if it passes that by 0.15 Å on both sides.", "film's_making": "The film is modelled by 8 cubic, periodic and stoichiometric cells of 168 atoms, with no surface and no hydrogen of their own. A learned potential cooled each from a melt, at 10 K/ps from 1,900 to 700 K, at no pressure. r²SCAN relaxed the cells to zero pressure, though a cube keeps a shear stress of about 1 GPa, and aged them: it put a vacancy (neutral, and +2) or a proton at each O, or a hydride beside each metal atom, relaxed, undid that and relaxed again, and kept any form that was over 0.04 eV lower with no O–O or metal–metal bond. A wider search can still find lower ones. A sputtered or ALD film isn't made so, and its structure may differ.", "known_errors": "In six cells of different compositions, r²SCAN's search for the proton went on with more starts at every O and about 70% more hops, which lowered the lowest site in one, by 0.06 eV. An anneal by a learned potential, of 32 ps at up to 900 K, then led to a deeper site in two, by 0.12 and 0.18 eV (9 and 15% of the long-range barrier), or in all six, by up to 0.5, if changes that span the cell count. None of those cells was of lowered density. Some of a site's depth in a hybrid may be a gain of the film's that r²SCAN lacks. The remaining tests were of defects at single sites in such films. Forms in five compositions were relaxed again in cells eight times as large, in r²SCAN at the lower cutoff and with no new search. Some bare vacancies then gave their electrons to the band, and fell by 0.4 to 1.5 eV (30% of r²SCAN's gap or more), so the small cell can hold forms that a film wouldn't. They were all three neutral ones whose filled level lay within 0.3 eV of the conduction edge, three of 13 from there to 0.7, and seven of nine at +1 within 0.6, but none of 13 deeper forms. With electrons kept at the defect, 39 levels moved by 0.05 eV (root mean square; 4% of that gap), and 81 formation energies by 0.06, but 20 others, in which more than five atoms move over 0.5 Å, by 0.18 (15%). At the same structures, 16 r²SCAN levels differed in VASP by 0.04 eV, and 40 formation energies by 0.07 (root mean squares; 3 and 5% of the gap). From each method's conduction edge, 29 levels lay on average 0.57 eV higher in r²SCAN than in the RPA with G₀W₀'s edge, and 0.40 higher in HSE06 (19 and 14% of G₀W₀'s gap). DD-PBE0's and HISS's differed from the RPA's by 2 and 5% of it (root mean squares), though their gaps are 17% wider. Those tests were made before the hydroxyl was searched at −1. With about twice the starts its energy stayed within 0.05 eV at 17 of 24 sites, fell at six, by up to 0.3 eV (about 25% of r²SCAN's gap), and rose at one, by 0.4. A site then also starts from the whole cell's other minima, which lowered about one in eight, by a median of 0.3 eV and up to 1.2. Others may be missed by as much. In cells eight times as large, 20 forms with two electrons trapped beside one H were relaxed again too. Five of the nine whose filled level lay over r²SCAN's conduction edge or within 0.3 eV of it gave them to the band, but none of 11 deeper ones. With their electrons kept, their levels moved by 0.05 eV (root mean square; 3% of r²SCAN's gap). With the hydroxyl, 13 r²SCAN levels differed in VASP by 0.02 eV (2% of the gap), and 11 lay on average 0.57 eV over the RPA's, HSE06's 0.36 over, DD-PBE0's 0.04 under and HISS's 0.06 over (19, 12, 1 and 2% of G₀W₀'s gap). The correction for images puts its whole charge at the H, which by a model of two point charges lowers its level by about 0.02 eV.", "lab_check": "We found no measured thermodynamic level or formation energy of this defect in an amorphous film, so those and their trends with composition are unchecked. r²SCAN and HSE06 make H a shallow donor in crystalline ZnO, In₂O₃ and β-Ga₂O₃, as H or muonium is observed to be, while DD-PBE0 and HISS put its (+1/−1) level 0.3 eV under β-Ga₂O₃'s conduction edge. In dense amorphous InGaZnO₄ each method makes the lowest H⁺ stabler than the lowest H⁻ up to the conduction edge, in all eight cells, and in HSE06 no neutral atom was stable at any of 58 sites, as measured carriers and muons imply. A hydroxyl beside two trapped electrons, which was searched after that check, is stabler than the cell's lowest H⁺ at the edge in one of them in DD-PBE0 and HISS, and in none in r²SCAN or HSE06. With no bar set, H⁻'s filled level there (at the 50 or so sites where it stood out from the valence band) was on average 27% shallower in HSE06 than a measured state that grows with H but may be OH's, and 3 to 6% deeper in HISS and DD-PBE0. Five of hydrogen's harmonic wavenumbers in crystalline ZnO and In₂O₃ were 5.3% from measured ones in r²SCAN (root mean square, with the stretches' anharmonicity taken out), which just misses our bar of 5%. HSE06's gap of amorphous InGaZnO₄ is 21% under measured ones, and DD-PBE0's and HISS's are 8 to 9% over.", "cell": {"name": "cell 5", "atoms": "In42 Ga14 Zn14 O98", "side_Å": 13.07, "film's_density_g/cm³": 6.27, "defects_per_cm³": "4e+20"}, "table_in_r²SCAN": {"columns": "the O and its metals; and at its lowest minimum, H's distances to that O and to the next in Å, the furthest move of an atom of the film in Å, and the energy. Energies are in eV, over the table's lowest.", "rows": ["70 In2Zn 0.973 2.11 0.5 0.06", "71 In4 0.978 1.88 0.9 0.58", "72 In3 0.972 2.29 0.4 0.49", "73 In3Zn 0.989 1.75 0.9 1.21", "74 In3Ga 0.977 2.41 0.7 1.49", "75 InGa2 1.036 1.54 0.3 1.10", "76 InGaZn 1.014 1.68 0.4 0.69", "77 In4 0.975 2.14 0.6 0.87", "78 InGaZn 0.989 1.79 0.5 0.45", "79 InGa2 0.978 2.06 0.5 0.29", "80 GaZn3 0.981 2.15 0.7 1.13", "81 In3Zn 0.971 2.27 1.1 0.76", "82 In3Zn 0.972 2.01 0.6 0.96", "83 In3Ga 0.981 1.97 0.3 1.49", "84 In2Ga 0.979 2.18 0.3 0.77", "85 In3Zn 0.974 2.43 1.2 0.52", "86 In2Ga 1.011 1.67 0.5 0.92", "87 In2Ga 1.014 1.58 0.3 0.00", "88 In3Zn 0.987 1.75 1.6 0.50", "89 In2Ga 1.051 1.48 0.5 0.15", "90 In2Ga 0.995 1.68 0.9 0.48", "91 In3Ga 0.983 1.74 1.2 0.42", "92 In2GaZn 1.016 1.49 0.5 0.95", "93 In2Ga 0.987 1.87 0.3 0.77", "94 In2Ga 0.988 1.89 0.4 0.75", "95 In3Zn 0.971 2.54 0.8 1.48", "96 In2Ga 0.976 2.10 1.6 0.36", "97 InGaZn2 1.011 1.60 0.5 1.22", "98 In3Ga 0.985 1.84 0.4 1.34", "99 In3Zn 1.003 1.63 1.0 0.21", "100 In3 0.976 1.96 0.2 1.15", "101 In2Zn2 0.971 2.25 1.6 0.58", "102 In2Ga 0.971 2.25 0.3 0.70", "103 In3Zn 1.011 1.63 0.6 0.44", "104 In2Zn 0.990 1.84 1.2 0.72", "105 In3 0.970 2.65 0.3 1.21", "106 InGa2 0.999 1.73 0.4 0.53", "107 In3Zn 0.985 1.87 0.7 1.20", "108 In2Ga 0.967 2.48 0.3 0.38", "109 In2Ga2 0.981 2.15 0.8 0.93", "110 In2Zn 0.990 1.71 0.5 0.42", "111 In2Zn 0.993 1.96 0.7 0.82", "112 In2Ga 1.000 1.72 1.3 0.74", "113 InGa2 0.981 1.81 0.3 0.41", "114 In3 0.974 2.19 0.5 0.63", "115 In4 0.993 1.81 0.8 1.18", "116 In2Ga2 1.017 1.56 0.4 1.09", "117 In3 0.994 1.79 0.5 0.63", "118 InGaZn2 0.975 2.02 0.8 1.03", "119 In2Ga 0.975 2.10 0.3 0.67", "120 InGaZn 1.021 1.62 0.5 0.57", "121 In3 0.991 1.68 0.6 0.15", "122 In2Zn2 0.973 2.07 0.5 0.63", "123 In3 0.976 2.07 0.7 0.42", "124 In3Zn 1.010 1.62 0.3 1.60", "125 In2GaZn 0.974 2.43 0.8 1.10", "126 In3 0.995 1.65 0.4 0.41", "127 In2Zn2 0.980 2.10 1.2 0.98", "128 In2Zn2 0.968 2.20 0.7 0.81", "129 InGaZn2 1.007 1.65 0.9 1.06", "130 In3Ga 1.024 1.57 0.9 0.51", "131 In3Zn 0.971 2.43 0.8 0.92", "132 In2Ga 0.972 2.30 0.6 0.31", "133 In4 1.003 1.62 0.5 0.51", "134 In2Ga 0.973 2.18 0.7 0.94", "135 In3Ga 0.980 2.06 1.0 0.90", "136 In2GaZn 1.003 1.66 1.4 0.73", "137 In3Zn 0.979 1.85 0.6 0.38", "138 In3Zn 0.974 2.35 0.5 1.68", "139 In2Ga2 1.007 1.61 0.5 0.89", "140 InZn2 0.981 2.06 1.4 0.56", "141 In2Ga 0.987 2.14 0.5 1.03", "142 In3Ga 1.032 1.59 0.9 1.19", "143 In3Ga 0.999 1.72 1.4 0.67", "144 In2Zn 0.994 1.81 0.5 0.53", "145 In3Ga 0.982 1.81 0.5 0.39", "146 In2GaZn 0.975 1.97 1.4 0.19", "147 In2GaZn 0.984 1.86 0.6 1.34", "148 In4 1.007 1.75 0.8 1.39", "149 In3 0.993 1.85 0.3 0.73", "150 In3 0.974 2.25 0.6 0.60", "151 In2Ga 0.983 2.03 0.5 1.16", "152 In3 0.975 1.96 0.5 0.70", "153 In2GaZn 0.967 2.55 0.9 0.72", "154 InGaZn2 0.970 2.34 1.5 0.99", "155 In3 0.977 2.05 0.4 0.26", "156 In2Zn2 0.990 1.79 0.9 0.48", "157 GaZn2 0.998 1.76 1.3 0.69", "158 In3Ga 0.985 1.76 0.8 1.03", "159 In3 0.972 2.52 0.3 0.97", "160 In3Ga 0.979 1.89 0.7 0.62", "161 In2Ga 1.000 1.81 0.2 1.08", "162 In2Ga 0.985 1.91 0.3 0.74", "163 In2Ga2 0.982 1.83 0.8 1.29", "164 In2Ga 0.979 1.95 0.2 0.48", "165 In2Ga 1.019 1.61 0.6 1.07", "166 In3Zn 0.967 2.29 0.8 0.80", "167 In3Zn 0.992 1.91 2.5 0.30"], "mean_eV": 0.77, "standard_deviation_eV": 0.36, "mean_by_metals_eV": {"In2Zn": "0.51 at 5 sites", "InGaZn": "0.57 at 3 sites", "InGa2": "0.58 at 4 sites", "In3": "0.64 at 13 sites", "In2Ga": "0.68 at 20 sites", "In2Zn2": "0.70 at 5 sites", "In2GaZn": "0.84 at 6 sites", "In3Zn": "0.86 at 15 sites", "In4": "0.91 at 5 sites", "In3Ga": "0.91 at 11 sites", "In2Ga2": "1.05 at 4 sites", "InGaZn2": "1.07 at 4 sites"}}, "cell's_gap_eV": {"r²SCAN": 1.24, "HSE06": 2.33, "DD-PBE0": 3.11, "HISS": 3.23, "HSE06, relaxed": 2.39}, "lowest_at_charge_+1": [{"site": "O 87 (In2Ga)", "its_metals_in_the_perfect_film_(and_how_many_O_each_has)": "Ga at 1.92 Å (5 O), In at 2.11 Å (6 O), In at 2.17 Å (6 O)", "hydrogen_is": "a hydroxyl", "hydrogen": [{"nearest_O_Å": 1.015, "next_O_Å": 1.58, "between_those_O_Å": 2.58, "nearest_O's_metals": "Ga at 2.05 Å (5 O), In at 2.22 Å (6 O), In at 2.46 Å (6 O)", "Bader_charge_e": 0.63}], "H's_wavenumbers_cm⁻¹": [2760, 1223, 1123], "film's_change": {"furthest_move": "O by 0.29 Å"}, "atoms_within_3.5_Å_xyz": "H 0.00 0.00 0.00; O -0.38 0.91 0.23; O 0.82 -1.34 -0.11; Ga 0.19 2.01 -1.40; In 1.19 1.76 1.55; O 1.60 -0.25 2.22; In 0.20 -1.98 1.92; In -2.63 0.23 0.93; O -0.77 0.94 -2.54; Ga 0.86 -2.18 -1.75; O -2.41 -1.78 0.10; In 2.86 -0.92 0.56; O -1.65 -0.77 2.65; O 1.92 1.67 -2.19; O 1.14 3.17 -0.09; O 3.20 1.22 0.56", "formation_energy_eV": {"r²SCAN": -1.34, "HSE06": -1.19, "DD-PBE0": -0.85, "HISS": -0.83, "HSE06, relaxed": -1.16}}, {"site": "O 70 (In2Zn)", "its_metals_in_the_perfect_film_(and_how_many_O_each_has)": "Zn at 1.89 Å (4 O), In at 2.03 Å (5 O), In at 2.12 Å (5 O)", "hydrogen_is": "a hydroxyl", "hydrogen": [{"nearest_O_Å": 0.973, "next_O_Å": 2.1, "between_those_O_Å": 2.71, "nearest_O's_metals": "Zn at 1.98 Å (4 O), In at 2.10 Å (5 O)", "Bader_charge_e": 0.6}], "H's_wavenumbers_cm⁻¹": [3618, 1058, 585], "film's_change": {"furthest_move": "O by 0.54 Å", "move_over_0.5_Å": "1 O", "bonds_made": "1 In–O"}, "atoms_within_3.5_Å_xyz": "H 0.00 0.00 0.00; O -0.97 0.02 -0.04; O 0.95 -1.81 0.51; Zn -1.46 1.06 1.58; O 1.92 0.19 -1.50; In -1.64 0.23 -2.02; In 1.31 -1.86 -1.54; In -0.81 -2.10 1.66; O -0.09 2.39 1.50; O -0.75 -0.28 2.84; O -0.57 -1.65 -2.60; In 1.32 2.04 -2.37; O 2.25 0.56 2.52; O -0.20 3.12 -1.43; Ga 1.10 -0.68 3.22", "formation_energy_eV": {"r²SCAN": -1.29, "HSE06": -1.14, "DD-PBE0": -0.81, "HISS": -0.82, "HSE06, relaxed": -1.11}}], "lowest_H⁻_at_charge_−1,_from_168_starts": [{"hydrogen_is": "H on metal", "hydrogen": [{"nearest_O_Å": 2.531, "its_metals": "In at 1.89 Å (5 O), In at 2.20 Å (5 O)", "Bader_charge_e": -0.48}], "H's_wavenumbers_cm⁻¹": [1275, 875, 548], "film's_change": {"furthest_move": "Zn by 0.43 Å", "bonds_made": "1 Zn–O"}, "atoms_within_3.5_Å_xyz": "H 0.00 0.00 0.00; In 1.12 0.60 1.40; In 0.58 -2.09 -0.37; O 2.07 -1.22 0.79; O 0.40 -1.19 -2.34; Ga -2.51 0.23 -1.15; O -1.38 1.44 -1.96; O -0.20 2.35 1.59; Zn -2.06 -0.72 1.85; O -1.16 -2.38 1.24; O -0.52 -0.06 2.87; O -2.76 0.79 0.64; In 0.45 0.83 -2.79; O -2.49 -1.60 -1.28; Zn -1.99 2.65 0.84", "formation_energy_eV": {"r²SCAN": 0.9, "HSE06": 0.81, "DD-PBE0": 0.46, "HISS": 0.46, "HSE06, relaxed": 0.76}}, {"hydrogen_is": "H on metal", "hydrogen": [{"nearest_O_Å": 2.555, "its_metals": "In at 1.86 Å (4 O), In at 2.17 Å (5 O)", "Bader_charge_e": -0.46}], "H's_wavenumbers_cm⁻¹": [1368, 890, 534], "film's_change": {"furthest_move": "O by 0.69 Å", "move_over_0.5_Å": "1 O", "bonds_broken": "1 In–O", "bonds_made": "1 In–O and 1 Zn–O"}, "atoms_within_3.5_Å_xyz": "H 0.00 0.00 0.00; In 1.07 0.49 1.44; In 0.63 -2.03 -0.41; O 2.14 -1.18 0.74; O 0.47 -1.09 -2.34; Ga -2.43 0.30 -1.14; O -1.29 1.53 -1.91; O -0.01 2.34 1.56; Zn -2.02 -0.71 1.89; O -2.67 0.85 0.66; O -1.08 -2.34 1.30; O -0.47 0.00 2.92; In 0.53 0.93 -2.79; O -2.37 -1.52 -1.22; Zn -1.85 2.68 0.84", "formation_energy_eV": {"r²SCAN": 1.06, "HSE06": 0.94, "DD-PBE0": 0.58, "HISS": 0.55, "HSE06, relaxed": 0.9}}], "level_(+1/−1)_with_H⁻_alone_at_−1,_from_the_conduction_edge_eV": {"r²SCAN": 1.12, "HSE06": 1.0, "DD-PBE0": 0.66, "HISS": 0.65, "HSE06, relaxed": 0.96}, "methods_agree_on_its_sign": true, "lowest_hydroxyls_beside_two_trapped_electrons_at_charge_−1,_from_376_starts": [{"hydrogen_is": "a hydroxyl", "hydrogen": [{"nearest_O_Å": 0.975, "next_O_Å": 1.89, "between_those_O_Å": 2.73, "nearest_O's_metals": "Zn at 1.97 Å (4 O), In at 2.17 Å (6 O), In at 2.60 Å (6 O)", "Bader_charge_e": 0.6}], "trapped_electrons": {"of_the_highest_filled_level": "In with 3 O has 23% (and gains 0.74 e), Zn with 3 O has 18% (and gains 0.40 e)", "closest_of_those_metals": "In–Zn at 2.60 Å, against 3.11 in the perfect film"}, "H's_wavenumbers_cm⁻¹": [3528, 973, 737], "film's_change": {"furthest_move": "O by 2.98 Å", "move_over_0.5_Å": "6 O, 1 Ga, 1 Zn and 2 In", "bonds_broken": "8 In–O, 1 Ga–O and 2 Zn–O", "bonds_made": "3 In–O, 2 Ga–O and 2 Zn–O"}, "atoms_within_3.5_Å_xyz": "H 0.00 0.00 0.00; O 0.31 -0.54 0.75; O -0.44 1.77 -0.50; Zn 2.14 -1.00 0.18; O -0.08 -0.59 -2.36; O 2.16 0.71 -1.11; In -1.29 1.66 1.49; Ga -0.61 1.20 -2.24; In -1.10 -2.11 1.23; O -2.32 -0.17 1.38; In 1.54 2.47 0.02; In 1.06 -0.31 3.23", "formation_energy_eV": {"r²SCAN": 0.12, "HSE06": -0.07, "DD-PBE0": -0.42, "HISS": -0.4, "HSE06, relaxed": -0.12}, "notes": ["It came from the search at a single site, whose runs are in that one's record.", "The film doesn't go back once this form is undone, but in r²SCAN stays 0.72 eV over where it began, which could hide a gain of its own."]}, {"hydrogen_is": "a hydroxyl", "hydrogen": [{"nearest_O_Å": 0.973, "next_O_Å": 1.96, "between_those_O_Å": 2.8, "nearest_O's_metals": "Zn at 1.98 Å (4 O), In at 2.29 Å (5 O), In at 2.39 Å (6 O)", "Bader_charge_e": 0.6}], "trapped_electrons": {"of_the_highest_filled_level": "In with 4 O has 18% (and gains 0.61 e), In with 5 O has 13% (and gains 0.39 e)", "closest_of_those_metals": "In–In at 2.94 Å, against 3.51 in the perfect film"}, "H's_wavenumbers_cm⁻¹": [3566, 809, 770], "film's_change": {"furthest_move": "O by 1.26 Å", "move_over_0.5_Å": "1 O and 3 Zn", "bonds_broken": "2 In–O and 2 Zn–O", "bonds_made": "3 Zn–O"}, "atoms_within_3.5_Å_xyz": "H 0.00 0.00 0.00; O 0.24 -0.53 0.78; O -0.74 1.72 -0.56; O 1.74 0.94 -1.47; Zn 1.83 -1.65 0.40; O -0.34 -0.68 -2.38; In -1.65 1.59 1.36; Ga -0.74 1.14 -2.30; In 1.19 2.45 -0.04; O -2.43 -0.39 1.27; In -1.18 -2.30 1.07; In 0.77 -0.34 3.10; In 1.79 -0.81 -2.82; O 0.72 -3.39 0.43", "formation_energy_eV": {"r²SCAN": 0.64, "HSE06": 0.49, "DD-PBE0": 0.16, "HISS": 0.28, "HSE06, relaxed": 0.46}, "notes": ["Here, in r²SCAN, the highest filled level lies over the conduction edge or within 0.3 eV of it, so in a larger cell the band may take its electrons."]}, {"hydrogen_is": "a hydroxyl", "hydrogen": [{"nearest_O_Å": 0.979, "next_O_Å": 1.85, "between_those_O_Å": 2.83, "nearest_O's_metals": "Ga at 1.99 Å (5 O), In at 2.08 Å (5 O)", "Bader_charge_e": 0.63}], "trapped_electrons": {"of_the_highest_filled_level": "In with 3 O has 23% (and gains 0.74 e), In with 5 O has 11% (and gains 0.30 e)", "closest_of_those_metals": "In–In at 2.83 Å, against 4.46 in the perfect film"}, "H's_wavenumbers_cm⁻¹": [3407, 968, 708], "film's_change": {"furthest_move": "In by 1.44 Å", "move_over_0.5_Å": "1 In", "bonds_broken": "1 In–O"}, "atoms_within_3.5_Å_xyz": "H 0.00 0.00 0.00; O -0.14 -0.44 -0.86; O 0.54 0.80 1.58; Ga -1.17 0.26 -2.42; In -0.14 -2.43 -1.48; In -0.76 -0.42 2.74; O 2.67 -1.17 0.24; O -0.03 1.74 -2.44; O 2.74 1.36 -0.62; In 2.73 0.65 1.42; In 1.20 2.73 -1.21; Ga 0.16 2.62 1.93; O -1.45 2.77 1.02; O -1.04 -2.39 2.02; In 2.85 -0.48 -1.74; O -2.93 -0.10 -1.77", "formation_energy_eV": {"r²SCAN": 0.67, "HSE06": 0.48, "DD-PBE0": 0.15, "HISS": 0.21, "HSE06, relaxed": 0.44}, "notes": ["Here, in r²SCAN, the highest filled level lies over the conduction edge or within 0.3 eV of it, so in a larger cell the band may take its electrons."]}, {"hydrogen_is": "a hydroxyl", "hydrogen": [{"nearest_O_Å": 0.971, "next_O_Å": 2.23, "between_those_O_Å": 2.75, "nearest_O's_metals": "In at 2.13 Å (6 O), In at 2.20 Å (4 O), In at 2.40 Å (5 O)", "Bader_charge_e": 0.59}], "trapped_electrons": {"of_the_highest_filled_level": "Zn with 3 O has 23% (and gains 0.51 e), In with 4 O has 18% (and gains 0.48 e)", "closest_of_those_metals": "Zn–In at 2.57 Å, against 3.11 in the perfect film"}, "H's_wavenumbers_cm⁻¹": [3651, 943, 683], "film's_change": {"furthest_move": "O by 1.55 Å", "move_over_0.5_Å": "2 O and 1 In", "bonds_broken": "1 In–O and 1 Zn–O", "bonds_made": "1 In–O"}, "atoms_within_3.5_Å_xyz": "H 0.00 0.00 0.00; O -0.95 -0.08 0.17; O 0.48 1.49 -1.58; O 0.82 1.67 1.35; O 0.38 -1.72 -1.64; O 2.09 -0.95 0.84; In -1.18 1.04 1.97; In -1.34 -2.18 -0.35; In -1.55 1.81 -1.20; Ga 2.05 -1.76 -0.80; Ga 1.41 2.44 -0.32; In 0.26 -0.01 -3.03; O -1.88 0.41 -2.66; O -2.47 2.16 0.59", "formation_energy_eV": {"r²SCAN": 0.73, "HSE06": 0.56, "DD-PBE0": 0.23, "HISS": 0.28, "HSE06, relaxed": 0.52}, "notes": ["Here, in r²SCAN, the highest filled level lies over the conduction edge or within 0.3 eV of it, so in a larger cell the band may take its electrons."]}], "that_level_with_the_lower_of_H⁻_and_a_hydroxyl_beside_two_trapped_electrons_eV": {"r²SCAN": 0.73, "HSE06": 0.56, "DD-PBE0": 0.22, "HISS": 0.22, "HSE06, relaxed": 0.52}, "methods_agree_on_that_one's_sign": true, "notes": ["The defect was undone at 70 minima of charge +1, and the film gained under 0.05 eV at each."], "run_times": ["rough r²SCAN relaxations of a search, in our DFT code, 176 runs (168 to 169 atoms): 113 to 3,748 s each on 4 vCPUs (AMD EPYC, Intel Xeon).", "r²SCAN single points at the search's sites, with the search for lower states, in our DFT code, 5 runs (169 atoms): 12 to 121 s each on one H200.", "r²SCAN relaxation and single point, in our DFT code, 8 runs (169 atoms): 13 to 20 s each on one H200.", "single points in HSE06, DD-PBE0, HISS, with the search for lower states, in our DFT code, 16 runs (168 to 169 atoms): 38 to 63 s each on one H200.", "HSE06 relaxation and single point, in our DFT code, 9 runs (168 to 169 atoms): 20 to 31 s each on one H200.", "r²SCAN relaxation and single point, in our DFT code, 4 runs (168 to 169 atoms): 273 to 477 s each on 8 vCPUs (AMD EPYC, Intel Xeon).", "rough r²SCAN relaxations of a search, in our DFT code (168 atoms): 42 s on 8 vCPUs (AMD EPYC).", "single points in r²SCAN, HSE06, DD-PBE0, HISS, with the search for lower states, in our DFT code (168 atoms): 120 s on one H200.", "single points in HSE06, with the search for lower states, in our DFT code (168 atoms): 38 s on one H200.", "the whole cell's rough r²SCAN force constants, by finite differences, in our DFT code, 13 runs (169 atoms): 125 to 207 s each on one H200.", "r²SCAN saddle search and single point, in our DFT code, 7 runs (169 atoms): 15 to 29 s each on one H200.", "HSE06 saddle search and single point, in our DFT code, 7 runs (169 atoms): 29 to 38 s each on one H200.", "the molecule H₂ in each method, in our DFT code (2 atoms): 46 s on one H200.", "r²SCAN saddle search and single point, in our DFT code, 4 runs (169 atoms): 218 to 355 s each on 8 vCPUs (AMD EPYC, Intel Xeon).", "single points in HSE06, DD-PBE0, HISS, with the search for lower states, in our DFT code, 5 runs (169 atoms): 45 to 54 s each on one H100.", "HSE06 saddle search and single point, in our DFT code, 4 runs (169 atoms): 32 to 49 s each on one H100.", "the whole cell's rough r²SCAN force constants, by finite differences, in our DFT code, 4 runs (169 atoms): 142 to 240 s each on one H100.", "r²SCAN force constants by finite differences, in our DFT code, 8 runs (169 atoms): 10 to 23 s each on one H200.", "single points in HSE06, DD-PBE0, HISS, with the search for lower states, in our DFT code, 2 runs (169 atoms): 857 to 1,473 s each on 16 vCPUs (AMD EPYC, Intel Xeon).", "HSE06 relaxation and single point, in our DFT code, 3 runs (169 atoms): 441 to 903 s each on 16 vCPUs (AMD EPYC, Intel Xeon).", "r²SCAN force constants by finite differences, in our DFT code, 3 runs (169 atoms): 312 to 820 s each on 8 vCPUs (AMD EPYC, Intel Xeon)."]}